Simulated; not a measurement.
{"material": "A free film of tetragonal (P4₂/nmc) Hf0.5Zr0.5O2 with (110) faces, 6 layers of cations thick, at its crystal's own lattice, with 1 × (O replaced by NH) on each face of the cell", "series": ["A free film of tetragonal (P4₂/nmc) Hf0.5Zr0.5O2 with (110) faces, 6 layers of cations thick, at its crystal's own lattice, with both faces ended alike. What changes is the ending.", "A free film of a compound in the phase tetragonal (P4₂/nmc) with (110) faces, 6 layers of cations thick, at its crystal's own lattice, with 1 × (O replaced by NH) on each face of the cell. What changes is the compound.", "A free film of Hf0.5Zr0.5O2 with faces that come from the fluorite cube's {100}, 6 layers of cations thick, at its crystal's own lattice, with 1 × (O replaced by NH) on each face of the cell. What changes is the phase and its face.", "A free film of tetragonal (P4₂/nmc) Hf0.5Zr0.5O2 with (110) faces, 6 layers of cations thick, at its crystal's own lattice, with n × (O replaced by NH) on each face of the cell. What changes is the number n."], "method": "Plane-wave PAW DFT in VASP 6.6.1, with static nuclei and a 600 eV cutoff, on a neutral periodic film of Hf6Zr6O22N2H2 with 14 Å of vacuum and a dipole correction. It was cut from the crystal's r²SCAN+rVV10 structure (indexed on a cell of 3.580, 3.580 and 5.181 Å at 90.0°, 90.0° and 90.0°), with a face of 5.062 × 5.181 Å at 90.0°. Hf and Zr fill alternate planes, which cross the film. Energies are on a 2×2 k-mesh that is shifted off Γ. Levels are on a 2×2 one with Γ, which can miss a band's edge, and so are HSE06's energies, as differences from r²SCAN+rVV10's. One-shot HSE06 is HSE06's energy and levels on r²SCAN+rVV10's orbitals, without self-consistency. There is no vibrational energy, substrate or electrode. The learned potential PET-MAD, with an electrostatic term of ours, relaxed 429 arrangements of a face on 1 cut of the crystal, with the inside held, and then 33 whole films. It also relaxed 5 starts made from the forms that like films take at another thickness or strain, in a smaller cell or in a like compound, or from its own with Hf and Zr exchanged. With steps from PET-MAD, r²SCAN+rVV10 relaxed 4 structures, and this is the lowest that keeps the phase. The others ended -0.52, -0.58 and -1.67 eV from it. No larger cell was searched, and no other phase unless this film or a like one fell into it. Every atom was free, with no symmetry. The other functionals' values are single points on that structure and on its crystal's. By our own marks, a film keeps its phase if at most a twentieth of its middle layers' bonds break, as few are new, and as vectors they lie within 0.3 Å of the crystal's on average, and keep 40% of the differences between their lengths. A bond that moves by over 1.2 Å counts as broken.", "known_errors": ["We have no measured energy for this sort of ending.", "The crystals' ionisation energies in HSE06, one-shot or self-consistent, against 9 from photoemission on oxides and GaN: 7% off on average (our mark is 10%), and 3 are too large in size; the changes between them are 71% off (mark 50%), and 24 of 27 go the right way. This missed our marks.", "A search with twice the effort, from another seed, found a lower form, by over 0.02 J/m², in 3 of 34 films with an ending or moved ions that keep their phase. The largest gain was 0.09 J/m², or 8% of their mean surface energy.", "The records give the forms so found, but a film with no such start may have missed as much.", "With hydrogen on the faces, the levels depend on which of several nearly tied arrangements is lowest. In 33 of our first 94 watered films with several forms, those within 0.1 eV of each other differed by over 0.5 eV in the vacuum's step, and by up to 1.9 eV, or 30% of an ionisation energy.", "In PBEsol, Quantum ESPRESSO's energies for each area differ from VASP's by 1.1% on average, in 82 of our bare films.", "On average over the 306 of our bare Hf0.5Zr0.5O2 films that had both, one-shot HSE06 differs from self-consistent HSE06 by 0.2% in the energy for each area, +0.05 eV (+0.6%) in the ionisation energy and +0.13 eV (+2.4%) in the gap."], "doubts": ["Some of these results are doubtful; see the notes after them."], "thickness_at_the_crystal's_density_nm": 1.52, "r²SCAN+rVV10_phase": "Of the 48 bonds that its middle has as cut, it has broken 2, and it has made 0 new. As vectors they lie 0.23 Å from the crystal's, and have 106% of the differences between their lengths. The coordination there is 6.4. So it keeps its phase. It is only metastable, as another film that was found lies 1.67 eV a cell (139 meV per cation) lower in r²SCAN+rVV10, at the same lattice. Of the 48 bonds that that one's middle has as cut, it has broken 6, and it has made 0 new. As vectors they lie 0.74 Å from the crystal's, and have -1% of the differences between their lengths. The coordination there is 6.5. So it has left its phase, as it was cut. Of the compound's crystals that we calculated, each turned and strained to fit, the nearest to its middle is monoclinic (P2₁/c), with the atoms a root-mean-square 0.14 Å off, and the next is non-polar orthorhombic (Pbcn), at 0.34 Å.", "energies": {"about": "The film's energy over that of its crystal and the gases, for the area of its two faces, so it's their mean. The cell takes up 2 NH3 and gives off 2 H2O, as free molecules at 0 K.", "surface_energy_J_per_m2": {"r²SCAN+rVV10": 2.73, "r²SCAN": 2.477, "PBEsol": 2.375, "LDA": 2.683, "one-shot HSE06": 2.318, "HSE06": 2.317, "spread_as_percent_of_the_main_value": 15}, "the_compound's_usual_phase": "monoclinic (P2₁/c)", "the_film's_energy_over_that_phase's_crystal_and_the_gases_meV_per_cation": {"r²SCAN+rVV10": 839.8, "r²SCAN": 789.9, "PBEsol": 754.6, "LDA": 816.7, "one-shot HSE06": 758.2, "HSE06": 757.0}, "its_own_crystal's_part_of_that_meV_per_cation": {"r²SCAN+rVV10": 94.9, "r²SCAN": 114.1, "PBEsol": 106.6, "LDA": 84.7, "one-shot HSE06": 125.9, "HSE06": 124.8}, "coverage": "3.81 × (O replaced by NH) per nm²", "energy_of_the_change_from_the_bare_film_eV": {"for": "each (O replaced by NH)", "r²SCAN+rVV10": 0.88, "r²SCAN": 0.912, "PBEsol": 0.839, "LDA": 0.81, "one-shot HSE06": 0.826, "HSE06": 0.829, "methods_agree_on_the_sign": "yes"}}, "r²SCAN+rVV10_stress": {"about": "The film's stress beyond its crystal's, as the mean of its two faces. It's positive where a face would shrink, and x is along the cell's first axis.", "surface_stress_N_per_m": {"xx": 2.66, "yy": 4.25, "xy": 0.01}}, "levels_eV": {"the_top's_vacuum_over_the_bottom's": {"r²SCAN+rVV10": 0.01, "r²SCAN": 0.01, "PBEsol": 0.01, "LDA": 0.01, "HSE06": 0.01}, "about_the_edges": "Against the vacuum beside each face. The film's own edges are its last filled and first empty levels, wherever in the film they lie. The crystal's edges are those of the bulk, placed by the mean potential at the middle layers' cations, so they leave out surface states and confinement.", "the_film's_own_edges": {"r²SCAN+rVV10": {"top": {"ionisation_energy": 5.79, "electron_affinity": 2.68}, "bottom": {"ionisation_energy": 5.78, "electron_affinity": 2.67}, "gap": 3.11}, "one-shot HSE06": {"top": {"ionisation_energy": 6.34, "electron_affinity": 2.25}, "bottom": {"ionisation_energy": 6.33, "electron_affinity": 2.24}, "gap": 4.09}, "HSE06": {"top": {"ionisation_energy": 6.31, "electron_affinity": 2.31}, "bottom": {"ionisation_energy": 6.3, "electron_affinity": 2.3}, "gap": 4.0}}, "the_crystal's_edges": {"r²SCAN+rVV10": {"top": {"ionisation_energy": 7.03, "electron_affinity": 2.21}, "bottom": {"ionisation_energy": 7.02, "electron_affinity": 2.2}, "gap": 4.81}, "one-shot HSE06": {"top": {"ionisation_energy": 7.73, "electron_affinity": 1.7}, "bottom": {"ionisation_energy": 7.72, "electron_affinity": 1.69}, "gap": 6.03}, "HSE06": {"top": {"ionisation_energy": 7.72, "electron_affinity": 1.79}, "bottom": {"ionisation_energy": 7.71, "electron_affinity": 1.78}, "gap": 5.94}}, "change_in_the_crystal's_ionisation_energy_from_the_bare_film_as_the_faces'_mean": {"r²SCAN+rVV10": -1.15, "one-shot HSE06": -1.14, "HSE06": -1.17, "methods_agree_on_the_sign": "yes"}}, "r²SCAN+rVV10_structure": {"about": "Coordinations are Hoppe's effective ones, with their weighted bond lengths. An anion's charge is Bader's, with its hydrogens'. A face's anions are those down to 1.2 Å under its outer layer of cations.", "space_group_within_0.05_A": "P2_1", "its_cut_leaves_two_like_faces": true, "the_crystal": {"coordination": 6.7, "bond_A": 2.15, "bader_charge_e": 2.68, "anions": ["8 O on 4 cations at 2.22 Å, -1.34 e"]}, "layers_of_cations_from_the_top": {"coordination": [5.0, 6.5, 6.4, 6.4, 6.5, 5.0], "bond_A": [2.097, 2.141, 2.14, 2.139, 2.141, 2.097], "bader_charge_e": [2.56, 2.67, 2.67, 2.67, 2.67, 2.56]}, "spacings_between_them_A": [2.55, 2.576, 2.563, 2.577, 2.55], "their_changes_from_the_crystal's_percent": [0.8, 1.8, 1.2, 1.8, 0.8], "each_face's_anions_and_any_foreign_ones_inside": {"top": ["1 NH on 2 cations at 2.14 Å, -1.17 e", "1 O on 2 cations at 2.02 Å, -1.28 e", "2 O on 4 cations at 2.23 Å, -1.35 e"], "bottom": ["1 NH on 2 cations at 2.14 Å, -1.17 e", "1 O on 2 cations at 2.02 Å, -1.28 e", "2 O on 4 cations at 2.23 Å, -1.35 e"]}, "cell_A": [[5.062, 0.0, 0.0], [0.0, 5.181, 0.0], [0.0, 0.0, 31.1]], "fractional_positions": {"H": "0.7172 0.7243 0.7749; 0.2173 0.2756 0.2251", "N": "0.7216 0.7299 0.7420; 0.2220 0.2699 0.2580", "O": "0.2292 0.2420 0.7359; 0.7339 0.2294 0.6752; 0.2252 0.7507 0.6750; 0.7207 0.7249 0.6596; 0.2454 0.2589 0.6521; 0.2679 0.6786 0.5881; 0.7650 0.2720 0.5879; 0.7618 0.7745 0.5805; 0.2981 0.1601 0.5714; 0.7602 0.6818 0.5023; 0.7531 0.2018 0.5019; 0.2541 0.7971 0.4983; 0.2598 0.3169 0.4976; 0.7995 0.8405 0.4288; 0.2632 0.2248 0.4195; 0.2659 0.7274 0.4122; 0.7692 0.3217 0.4119; 0.7463 0.7405 0.3480; 0.2211 0.2749 0.3404; 0.7256 0.2489 0.3251; 0.2346 0.7704 0.3249; 0.7294 0.7578 0.2642", "Zr": "0.9786 0.9891 0.7086; 0.4972 0.9941 0.6224; 0.9976 0.9838 0.5395; 0.4977 0.0153 0.4607; 0.9979 0.0057 0.3776; 0.4787 0.0109 0.2915", "Hf": "0.4748 0.4851 0.7036; 0.9831 0.5127 0.6257; 0.5119 0.4801 0.5430; 0.0126 0.5195 0.4570; 0.4836 0.4868 0.3744; 0.9752 0.5148 0.2965"}}, "notes_on_the_results": {"doubts": ["Any faces with which it leaves its phase are passed over, so its faces needn't be those that it has at other thicknesses.", "The bare film that its change counts from is only metastable, 0.64 J/m² over one that has left the phase, in r²SCAN+rVV10.", "No barrier towards the lower film was calculated, so this one may only rest on a shoulder on the way there."]}, "run_times": ["a crystal's r²SCAN+rVV10 relaxation in VASP, with steps from PET-MAD, 5 runs (12 to 24 atoms): 246 to 776 s each on 16 vCPUs (AMD EPYC, Intel Xeon).", "a search of the faces with the learned potential PET-MAD, 5 runs (36 to 38 atoms): 170 to 513 s each on 16 vCPUs (AMD EPYC, Intel Xeon).", "a film's r²SCAN+rVV10 relaxation in VASP, with steps from PET-MAD, 7 runs (36 to 38 atoms): 490 to 1,395 s each on 16 vCPUs (AMD EPYC, Intel Xeon).", "relaxations with the learned potential PET-MAD, 7 runs (36 to 38 atoms): 31 to 80 s each on 8 vCPUs (AMD EPYC, Intel Xeon).", "a film's single points in VASP, in r²SCAN+rVV10, r²SCAN, PBEsol and the LDA, with Bader's charges by critic2, 2 runs (36 to 38 atoms): 572 to 617 s each on 16 vCPUs (AMD EPYC).", "a film's one-shot HSE06 single point in VASP, after one in r²SCAN+rVV10, 2 runs (36 to 38 atoms): 319 to 638 s each on 16 vCPUs (Intel Xeon).", "a film's HSE06 single point in VASP, after one in r²SCAN+rVV10, 2 runs (36 to 38 atoms): 2,267 to 3,234 s each on 32 vCPUs (AMD EPYC).", "a crystal's single points in VASP, in r²SCAN+rVV10, r²SCAN, PBEsol and the LDA, with Bader's charges by critic2 (12 atoms): 136 s on 8 vCPUs (Intel Xeon).", "a crystal's one-shot HSE06 single point in VASP, after one in r²SCAN+rVV10, 3 runs (12 atoms): 97 to 210 s each on 8 vCPUs (AMD EPYC).", "a crystal's HSE06 single point in VASP, after one in r²SCAN+rVV10 (12 atoms): 750 s on 16 vCPUs (AMD EPYC).", "a crystal's single points in VASP, in r²SCAN+rVV10, r²SCAN, PBEsol and the LDA, with Bader's charges by critic2, 2 runs (12 atoms): 192 to 322 s each on 16 vCPUs (AMD EPYC).", "a crystal's HSE06 single point in VASP, after one in r²SCAN+rVV10, 2 runs (12 atoms): 929 to 1,123 s each on 32 vCPUs (AMD EPYC).", "a molecule's r²SCAN+rVV10 relaxation in VASP, and its single points in the other functionals, 2 runs (3 to 4 atoms): 344 to 457 s each on 16 vCPUs (AMD EPYC, Intel Xeon)."]}